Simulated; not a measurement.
{"formula": "Nb4MoSb4", "space_group": "I4/m", "property": "electric field gradients and quadrupole couplings", "method": {"name": "r²SCAN", "program": "dft", "known_error": "In our tests on 74 crystals, 83 quadrupole couplings of various elements lay typically 10% from the measured ones, and within 25% four times in five, though small ones can be far off."}, "notes": ["The gradients are for atoms at rest. Vzz is the tensor's principal value of largest size. A coupling is the size of eQVzz/h, for the isotope's tabulated quadrupole moment Q (Stone, IAEA, INDC(NDS)-0833, 2021).", "Spin–orbit coupling is left out, which can move the gradients at and beside Sb. In our tests it moved some heavy elements' by next to nothing, and Bi's in Bi₂Se₃ by over half."], "caution": "Some of these results are doubtful; see the notes after them.", "structure": {"cell": {"a": 10.282, "c": 3.618}, "sites": [["Nb", "8h", 0.3155, 0.3795, 0], ["Mo", "2a", 0, 0, 0], ["Sb", "8h", 0.057, 0.2909, 0]], "relaxed_in": "r²SCAN", "starting_structure": "a calculated one, made by putting other elements into a structure from the Materials Project or the Crystallography Open Database and relaxing it with the learned potential PET-OMat"}, "values": {"sites": {"Nb": {"Vzz_1e21_V_per_m2": -3.31, "asymmetry": 0.69, "isotope": "93Nb", "quadrupole_coupling_size_MHz": 25.6, "highest_NQR_line_MHz": 4.1}, "Mo": {"Vzz_1e21_V_per_m2": -5.07, "asymmetry": 0.0, "isotope": "95Mo", "quadrupole_coupling_size_MHz": 2.7, "highest_NQR_line_MHz": 0.809}, "Sb": {"Vzz_1e21_V_per_m2": -16.6, "asymmetry": 0.57, "Vzz_axis": "at right angles to c", "isotope": "121Sb", "quadrupole_coupling_size_MHz": 218, "highest_NQR_line_MHz": 61.8}}}, "ground_state": {"method": "r²SCAN", "program": "dft", "energy_above_hull_meV_per_atom": 11, "magnetic_order": "none"}, "notes_on_the_results": {"notes": ["By Löwdin's projections, Sb's p orbital along the axis of Vzz holds 1.23 electrons, and the two across it 1.09 each on average. These counts move charge from anions to cations, so they compare only between sites with like neighbours, and to about 0.03 electron. In our tests an imbalance of under 0.2 electron followed the gradient poorly.", "At Nb and Mo, a coarser mesh of k-points may change the gradient by up to a quarter, or by 0.04 × 10²¹ V/m² where it is small."]}, "run_times": {"this_property": ["r²SCAN single point with electric field gradients, 2 runs (9 atoms): 10 s (1,029 k-points) and 20 s (2,187 k-points) on 16 vCPUs.", "r²SCAN single point (9 atoms, 648 k-points): 14 s on 16 vCPUs (AMD EPYC).", "Together these used 12 vCPU-minutes."]}}